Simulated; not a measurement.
{"step": "HCl* + O* → OH* + Cl*", "face": "γ-TiAl(110)", "about": "Part of a network of reactions for the thermal atomic layer deposition of TiAl on itself. The slab was cut from the crystal at rev-vdW-DF2's lattice (a = 2.808, c = 4.064 Å), and is 8.4 Å thick, with its lowest 57% of atoms held and Al outermost. Its indices are those of the usual four-atom cell, whose a is √2 times that one. In rev-vdW-DF2 it had the lowest surface energy, by only 1 to 3%, of 8 endings of 5 low-index faces that aren't polar, each in its smallest cell, at chemical potentials midway between those of the film's equilibria with its two neighbouring solids. In rev-vdW-DF2's tests of this slab with Cl, CO and an adatom, a finer k-mesh than the energies' moved an energy of adsorption by up to 0.02 eV (1.3%), a wider cell (where the site was the same) by 0.02 eV (1.4%), and more held layers by 0.09 eV (6.0%), where the percentages are of those energies' mean size. The film is taken to be this form of the crystal, though it may grow in another, or be amorphous. The clean slab has no moment in rev-vdW-DF2, but r²SCAN+rVV10 has a magnetic state that is 5 meV an atom lower, which isn't used.", "method": "Plane-wave PAW DFT in our DFT code. rev-vdW-DF2 made the structures and vibrations, from starts that learned potentials proposed, and r²SCAN+rVV10, optB88-vdW and RPBE are single points on those structures. optB88-vdW is close kin to rev-vdW-DF2, so their agreement shows little, and RPBE has no dispersion, so it binds large fragments too weakly. A star marks what is adsorbed. Each fragment is alone in its cell on a clean face, where a film that grows is crowded and rough. Energies are electronic, with no zero-point energy unless they say so. The slab is Al48Ti36, with its lowest 48 atoms held, in a cell of 1.37 nm² by 25 Å, with a dipole correction. Its k-mesh is 2×2 shifted for structures and 3×3 for energies, which are extrapolated from a Gaussian smearing of 0.2 eV. Each energy had a search for lower electronic states. rev-vdW-DF2's also tested for a magnet, and the other methods have spin only where it found one. Wavenumbers are with the slab held still, so by the reduced mass the stretch of a bond to one of its atoms is too low, by up to about half where that atom is much the lighter. Reactants and products are each at their lowest found, and apart, from runs that aren't among those timed here. Atoms count as bonded within 1.22 times the sum of their covalent radii plus 0.1 Å, and hollows of different stacking aren't told apart.", "search": "The learned potential PET-MAD began 18 scans and 40 guesses with the bonds half made, and refined the lowest, which it also tried at 24 other places. Another learned potential climbed from 32 copies of the lowest tops. DFT tried 3 of the lowest paths, and a lower one may exist. Moves between sites and conformers are taken to be faster than the step. One calculator jumped between all these structures, which is the likely cause of any warning on its trajectory's energy.", "known_errors": ["Against 15 barriers of small molecules on Ru, Rh, Ir and NiAl, derived from measurements (three are those of functionals that match molecular beams, one of them RPBE), the mean absolute error was 0.41 eV (46% of the mean size) in rev-vdW-DF2, 0.50 (55%) in r²SCAN+rVV10, 0.35 (39%) in optB88-vdW and 0.16 (18%) in RPBE. On average rev-vdW-DF2 put the 7 from the gas 0.56 eV (77%) too low, the 5 splittings on the surface 0.29 eV (31%) too low and the 3 recombinations 0.28 eV (22%) too high. In rev-vdW-DF2, 29 differences between them of over 0.2 eV (0.87 on average) were 58% off, and 86% had the right sign. So rev-vdW-DF2 missed our pass mark (0.2 eV and 25%, with differences under 50% off and 85% right in sign). RPBE met it. Trends between faces are barely tested. No measured case had a halogen, a precursor or a large ligand, or was on Mo or a silicide.", "A random 162 steps were searched again on PET-MAD alone, about three times as hard and from another seed. In rev-vdW-DF2 its top was over 0.1 eV lower (about 14% of a typical barrier) in 24, and that much higher in 11. Only 10 of the lower ones were converged saddles that lead to the products, and those were at most 0.5 eV lower.", "As a test of the program alone, VASP made r²SCAN+rVV10 single points on the same structures for 1099 steps of smaller fragments without spin. Its barriers differed from our DFT code's by a mean 0.004 eV (0.6% of their mean size), and by at most 0.03."], "outcome": "The top is a saddle that was converged on DFT's forces, with a negative curvature along its mode. DFT relaxations from its two sides gave the structures before and after it. Those could stop at 0.05 eV/Å, so either may be a shelf and no true minimum.", "top_above_the_reactants_eV": {"rev-vdW-DF2": 0.07, "r²SCAN+rVV10": 0.06, "optB88-vdW": 0.09, "RPBE": 0.15, "range": "0.09 eV, of values near zero (0.03 eV without RPBE)"}, "reaction_energy_eV": {"rev-vdW-DF2": -0.28, "r²SCAN+rVV10": -0.35, "optB88-vdW": -0.25, "RPBE": -0.4, "range": "0.15 eV, 47% of their mean size (0.10 eV without RPBE)", "signs": "agree"}, "rates": {"about": "By transition-state theory, at kT/h over the highest in free energy of the top and the two sides, with no tunnelling, diffusion or count of equivalent paths. Where two fragments meet, a constant is per site, and is to be multiplied by both coverages. The adsorbate's atoms vibrate harmonically on a rigid slab, with imaginary modes and those under 50 cm⁻¹ raised to that, which understates the entropy of what is loosely bound.", "°C": [200, 300, 400], "forward": {"rev-vdW-DF2_zero_point_change_to_the_top_eV": 0.01, "rev-vdW-DF2_prefactor_over_the_top_at_300_°C_per_s": "5.9e+11", "log10_rate_constant_per_s": {"rev-vdW-DF2": [11.0, 11.1, 11.2], "r²SCAN+rVV10": [11.1, 11.2, 11.2], "optB88-vdW": [10.7, 10.9, 11.0], "RPBE": [10.1, 10.4, 10.5], "range": [1.0, 0.8, 0.7], "range_without_RPBE": [0.4, 0.3, 0.2]}}, "backward": {"rev-vdW-DF2_zero_point_change_to_the_top_eV": -0.11, "rev-vdW-DF2_prefactor_over_the_top_at_300_°C_per_s": "4.3e+12", "log10_rate_constant_per_s": {"rev-vdW-DF2": [10.0, 10.5, 10.8], "r²SCAN+rVV10": [9.4, 10.0, 10.4], "optB88-vdW": [10.1, 10.6, 10.9], "RPBE": [7.9, 8.8, 9.4], "range": [2.2, 1.8, 1.5], "range_without_RPBE": [0.7, 0.6, 0.5]}}}, "in_rev-vdW-DF2": {"apart": {"HCl*": "no bond to the slab", "O*": "O to 2 Al and 2 Ti", "Cl*": "Cl to 2 Al", "OH*": "O to 2 Al"}, "along_the_path": {"before": {"eV_against_the_top_on_the_structures_mesh": -0.01, "parting_Cl1–H2_Å": 1.31, "forming_H2–O3_Å": 1.9, "bonded": "O to 2 Al and 2 Ti"}, "top": {"eV_against_the_top_on_the_structures_mesh": 0.0, "parting_Cl1–H2_Å": 1.36, "forming_H2–O3_Å": 1.59, "bonded": "Cl to 1 Al; O to 2 Al and 2 Ti"}, "after": {"eV_against_the_top_on_the_structures_mesh": -0.8, "parting_Cl1–H2_Å": 2.09, "forming_H2–O3_Å": 1.0, "bonded": "Cl to 1 Al; O to 1 Al and 2 Ti"}}, "at_the_top": {"bonds_to_the_slab_Å": {"Cl1–Al(s)": [2.78], "O3–Al(s)": [1.97, 2.12], "O3–Ti(s)": [2.08, 2.08]}, "own_bonds_Å": {"Cl1–H2": 1.36}, "bader_charge_e": -1.65, "bader_charges_e": {"Cl1": -0.47, "H2": 0.39, "O3": -1.57}, "work_function_eV": {"clean": 4.29, "with_it": 4.34}, "d_band_centre_of_the_bonded_atoms_when_clean_eV": 1.13, "largest_move_of_a_slab_atom_Å": 0.15, "wavenumbers_cm-1": "58i 41 75 265 317 329 608 695 1960", "structure_Å": "Cl1 0.00 0.00 2.76; H2 -0.85 0.00 1.69; O3 -1.17 0.01 0.14; Al(s) 0.95 0.00 0.15; Ti(s) -1.10 -1.44 -1.36; Ti(s) -1.10 1.45 -1.36; Al(s) -3.15 0.01 0.10"}}, "notes_on_the_results": {"doubts": ["The minimum just after the top lies 0.43 eV below the products apart, so the way back from there is that much higher."]}, "run_times": ["a search for a fragment's poses with the learned potential PET-MAD (86 atoms): 251 s on 16 vCPUs (Intel Xeon).", "a search for a step's saddles with the learned potential PET-MAD (87 atoms): 3,873 s on 16 vCPUs (Intel Xeon).", "rev-vdW-DF2 search for a saddle and its ends in our DFT code, with the learned potential PET-MAD choosing the steps (87 atoms): 571 s on 16 vCPUs (AMD EPYC).", "rev-vdW-DF2 relaxation of a slab in our DFT code (84 atoms): 24 s on 16 vCPUs (AMD EPYC).", "rev-vdW-DF2 single point on a slab in our DFT code, with a search for lower electronic states, 3 runs (84 to 87 atoms): 22 to 379 s each on 16 vCPUs (AMD EPYC).", "r²SCAN+rVV10 single point on a slab in our DFT code, with a search for lower electronic states, 2 runs (84 to 87 atoms): 85 to 290 s each on 16 vCPUs (AMD EPYC, Intel Xeon).", "optB88-vdW single point on a slab in our DFT code, with a search for lower electronic states, 2 runs (84 to 87 atoms): 35 to 88 s each on 16 vCPUs (AMD EPYC, Intel Xeon).", "RPBE single point on a slab in our DFT code, with a search for lower electronic states, 2 runs (84 to 87 atoms): 26 to 87 s each on 16 vCPUs (AMD EPYC, Intel Xeon).", "searches for saddles and their ends with a learned potential, and not DFT (87 atoms): 40 s on one shared H100.", "rev-vdW-DF2 force constants of an adsorbate by finite differences in our DFT code (87 atoms): 614 s on 16 vCPUs (Intel Xeon)."]}